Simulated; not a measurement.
{"formula": "Fe3Co5", "space_group": "C2", "property": "orbital make-up of the electronic states", "method": {"name": "r²SCAN, with Löwdin's projections of the states", "program": "our DFT code", "known_error": "In our tests on 61 crystals, our DFT code and VASP agreed within 0.05 eV on a centre and 1 point on a share nine times in ten, but another choice of orbitals often changes a share by 10 to 60% of itself, and typically moves a centre by 0.1 eV, or by 0.3 for an early metal's d and 0.7 for a metal's p."}, "notes": ["Our DFT code projects the states on free atoms' orbitals, made orthogonal by Löwdin's method, and our own script averages over energy, so counts and shares are approximate.", "A shell's centre is the mean energy of the middle 80% of its filled states, over all its element's atoms, and its marks are the means around their 10% and 90% points. Its count includes its share of the bonds, so a formally empty shell has one too.", "Energies are from the Fermi level, and states are counted down to −12 eV. A shell may have gaps between its marks, so its centre is a mean and needn't be a level. Weight in a distant band can pull a mark far out, and the centre too.", "Densities of states are of both spins, and are converged to about 5%, except beside narrow peaks and in dips. Those at the Fermi level are averaged over about 0.1 eV, so beside a steep edge they take in its tail.", "The rest of the states lies in shells that aren't named, such as most elements' outer s, or in no orbital, as between the atoms. Most metals' empty p shells aren't projected on, so their neighbours' counts and shares take in part of that weight.", "The remaining notes are on the crystal's structure and ground state.", "r²SCAN puts the magnetic metals Cr, Fe and Co too low in energy beside many of their compounds, so one that has been made can seem unstable, most of all where that element is among its competing phases.", "r²SCAN can give a metal moments that are too large, or that the real one lacks, and can choose the wrong order."], "caution": "The crystal's structure or ground state is in some doubt; see the notes after the results.", "structure": {"cell": {"a": 4.896, "b": 8.007, "c": 4.896, "beta": 109.57}, "sites": [["Fe", "2a", 0, 0, 0], ["Fe", "4c", 0.2501, 0.2553, 0.2519], ["Co", "2a", 0, 0.5046, 0], ["Co", "2b", 0, 0.5062, 0.5], ["Co", "2b", 0, 1.0032, 0.5], ["Co", "4c", 0.2512, 0.7539, 0.2495]], "relaxed_in": "r²SCAN", "starting_structure": "a calculated one from the Alexandria database"}, "values": {"filled_shells": {"Fe 3d": {"electrons_per_atom": 6.7, "centre_eV": -3.27, "lower_mark_eV": -5.4, "upper_mark_eV": -1.5}, "Co 3d": {"electrons_per_atom": 7.7, "centre_eV": -3.13, "lower_mark_eV": -5.2, "upper_mark_eV": -1.5}}, "states_at_the_fermi_level_per_eV_per_atom": 0.57, "mean_states_per_eV_per_atom_in_ranges_from_the_fermi_level": {"−1.5 to 0 eV": 0.5, "−0.3 to 0 eV": 0.51, "0 to 0.3 eV": 0.7, "0 to 1.5 eV": 1.11}, "shares_at_the_fermi_level_percent": {"Co 3d": 58, "Fe 3d": 24, "the rest": 17}, "states_at_the_fermi_level_per_eV_per_atom_of_its_element": {"Fe 3d": 0.37, "Co 3d": 0.53}}, "ground_state": {"method": "r²SCAN", "program": "our DFT code", "energy_above_hull_meV_per_atom": 33, "magnetic_order": "ferromagnetic"}, "notes_on_the_results": {"notes": ["Within 1.5 eV of the Fermi level the density of states, per eV and atom and averaged over about 0.1 eV, is highest (1.68) at +1.40 eV. Within 1.5 eV of the Fermi level it is lowest (0.33) at −0.70 eV.", "The remaining notes are on the crystal's structure and ground state.", "Another structure of this formula, one from Alexandria in space group Cmmm, lies 18 meV per atom below the crystal."]}, "run_times": {"this_property": ["Our DFT code, r²SCAN single point with density of states (8 atoms, 648 k-points, 4,046-point k-mesh for the density of states, spin-polarised): 2.4 min on 16 vCPUs (AMD EPYC)."]}}